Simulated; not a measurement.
{"formula": "ZrVGa", "space_group": "Pnma", "property": "relaxed structure and formation energy", "method": {"name": "r²SCAN", "program": "dft", "known_error": "On magnetic metals in our tests, it missed measured formation enthalpies by 0.08 eV per atom and volumes by 2% on average. Its competing phases and elements may have used any of our builds. Put on one zero, their energies agreed within 0.13 meV per atom in nine of ten, but about one magnetic run in fifty ended in another state."}, "notes": ["A learned potential took the relaxation's first steps, and DFT finished it. No distortion of lower symmetry was looked for, except any that an order of spins or orbitals brings, so the crystal may be unstable against one.", "The hull is built from a list of measured and predicted phases of these elements, in the same method. Most of those were relaxed by a learned potential and then loosely by DFT, which in a few left the potential's cell as it was.", "In our tests the cohesive energies of 22 transition metals missed by 0.4 eV per atom on average, and a compound carries its elements' errors in proportion.", "The states at the Fermi level are averaged over about 0.1 eV.", "The formation energy is relative to ω-Zr (lower in r²SCAN than its usual form), bcc V and α-Ga.", "Our list of phases has no other structure of this formula, so none was compared.", "r²SCAN can give a metal moments that are too large, or that the real one lacks, and can choose the wrong order.", "r²SCAN's large moments on V made several metals' volumes over 5% too large in our tests."], "caution": "Some of these results are doubtful; see the notes after them.", "structure": {"cell": {"a": 7.026, "b": 3.596, "c": 8.365}, "sites": [["Zr", "4c", 0.051, 0.25, 0.1679], ["V", "4c", 0.1215, 0.25, 0.5648], ["Ga", "4c", 0.2515, 0.25, 0.867]], "relaxed_in": "r²SCAN", "before_relaxation": {"source": "a calculated one from the Alexandria database", "space_group": "Pnma", "cell": {"a": 7.123, "b": 3.523, "c": 8.346}, "sites": [["Zr", "4c", 0.0525, 0.25, 0.168], ["V", "4c", 0.1087, 0.25, 0.5627], ["Ga", "4c", 0.2496, 0.25, 0.8669]]}}, "values": {"formation_energy_eV_per_atom": -0.455, "energy_above_hull_meV_per_atom": 28, "cohesive_energy_eV_per_atom": 4.86, "band_gap_eV": 0.0, "states_at_fermi_level_per_eV_per_atom": 0.49, "unenhanced_sommerfeld_coefficient_mJ_per_K2_per_mol_of_atoms": 1.15, "density_g_per_cm3": 6.66, "volume_Å3_per_atom": 17.61, "magnetic_order": "antiferromagnetic", "kind_of_order_is_decided_in_this_method": true, "net_moment_μB_per_formula_unit": 0.0, "dimensions_of_bonding": 3, "is_polar": false, "nearest_neighbours_Å": {"V–Ga": 2.6, "Zr–Ga": 2.8}, "neighbours": {"Zr": "5 Ga (2 at 2.80, 2 at 2.82 and 1 at 2.88 Å), 6 V at 3.05 to 3.59 Å and 4 Zr (2 at 3.41 and 2 at 3.60 Å)", "V": "4 Ga (2 at 2.60, 1 at 2.66 and 1 at 2.69 Å), 2 V at 2.71 Å and 5 Zr (2 at 3.05, 2 at 3.11 and 1 at 3.36 Å)", "Ga": "4 V (2 at 2.60, 1 at 2.66 and 1 at 2.69 Å) and 5 Zr (2 at 2.80, 2 at 2.82 and 1 at 2.88 Å)"}, "shortest_distances_of_other_pairs_Å": {"Ga–Ga": 3.6}, "lowest_mixture_of_other_formulas": [{"formula": "ZrGa", "space_group": "I4_1/amd", "share_of_atoms": 0.667, "formation_energy_eV_per_atom": -0.724, "structure_is_from": "the Materials Project"}, {"formula": "V", "share_of_atoms": 0.333}], "energy_above_that_mixture_meV_per_atom": 28}, "notes_on_the_results": {"notes": ["In its magnetic order, a distortion strains the crystal by up to 0.2% and shifts atoms by up to 0.01 Å, which is averaged out in the structure that is given."]}, "run_times": {"relaxation_and_ground_state": ["The learned potential PET-OMat, first guess at the structure, which DFT may not use (12 atoms): 10 s on 4 vCPUs (Intel Xeon).", "r²SCAN single point, 2 runs (12 atoms): 22 s (60 k-points, spin-polarised) and 25 s (216 k-points, light settings) on 4 vCPUs (Intel Xeon).", "r²SCAN single point, 18 runs (spin-polarised): from 8 s (12 atoms, 216 k-points, light settings) to 44 s (24 atoms, 135 k-points, light settings) on 16 vCPUs, summing to 6.1 min.", "r²SCAN relaxation, 3 runs (spin-polarised): from 23 s (12 atoms, 192 k-points, 7 steps) to 75 s (24 atoms, 96 k-points, 5 steps) on 16 vCPUs, summing to 2.4 min.", "r²SCAN single point with band energies (24 atoms, 200 k-points, bands at 186 k-points, spin-polarised): 60 s on 16 vCPUs (AMD EPYC).", "Together these used 2.6 vCPU-hours."]}}